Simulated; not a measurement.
{"material": "amorphous Si₅₉Li₃₀B₁₁ oxide", "nominal_atomic_percent": {"B": 4.41, "Li": 12.02, "O": 59.92, "Si": 23.65}, "how_its_cells_were_made": "The learned potential PET-MAD-S 1.6 cooled 6 melts of about 98 atoms (starting temperature 4000 to 4400 K) at 110 to 120 K/ps, with its pressure corrected to DFT's, to 45% of their starting temperature, and then to 300 K in a few ps. VASP, in r²SCAN+rVV10 without spin, then relaxed each glass's atoms and volume at 0 K. Springs kept the hot anions from pairing. So fast a quench leaves more disorder than a real glass has, and the composition may really crystallise or unmix.", "cell": "Number 5 of 6. One cell's values scatter about the glass's.", "atoms_in_the_cell": {"B": 4, "Li": 12, "O": 58, "Si": 23}, "structure": {"method": "A learned potential's quench, last relaxed in r²SCAN+rVV10 by our DFT code.", "cubic_cell_side_angstrom": 10.6, "positions_angstrom": {"B": [[4.47, 6.08, 9.44], [2.67, 4.91, 2.53], [5.55, 3.88, 9.03], [3.83, 7.44, 7.46]], "Li": [[0.63, 8.07, 9.79], [7.82, 5.13, 9.13], [10.58, 7.19, 1.26], [5.2, 4.68, 2.03], [7.49, 7.97, 8.26], [6.42, 1.75, 9.65], [7.55, 1.88, 2.95], [8.05, 3.3, 0.35], [5.5, 9.6, 9.89], [10.02, 4.69, 2.58], [8.63, 0.44, 0.58], [5.33, 1.1, 2.07]], "O": [[5.45, 2.79, 8.17], [6.54, 3.84, 9.93], [4.64, 4.89, 8.82], [5.72, 2.89, 3.09], [0.64, 8.86, 0.79], [1.36, 5.12, 3.01], [1.66, 4.47, 9.54], [7.26, 6.8, 9.66], [0.37, 5.65, 7.64], [0.59, 3.16, 0.85], [9.4, 10.38, 7.03], [6.35, 9.41, 8.21], [8.58, 1.73, 9.83], [6.25, 8.53, 0.81], [3.75, 5.33, 3.18], [4.59, 0.55, 7.35], [2.84, 2.23, 10.24], [2.45, 0.23, 1.26], [3.89, 7.15, 8.82], [8.56, 5.33, 6.56], [7.16, 3.39, 5.24], [2.91, 2.67, 7.42], [4.42, 6.71, 6.52], [3.08, 9.56, 4.51], [0.77, 2.52, 5.89], [0.61, 9.06, 5.55], [10.41, 0.7, 1.23], [5.14, 4.84, 5.08], [8.88, 2.83, 1.96], [4.9, 0.67, 0.14], [5.48, 9.33, 5.64], [8.8, 2.34, 7.29], [4.6, 7.41, 4.1], [2.5, 5.88, 5.29], [9.43, 6.39, 2.39], [5.28, 9.69, 3.04], [7.64, 5.78, 4.17], [2.89, 4.25, 1.32], [0.47, 2.26, 3.29], [9.57, 4.09, 9.2], [0.47, 2.05, 8.49], [2.85, 10.27, 9.37], [4.75, 2.35, 5.54], [10.53, 6.42, 10.14], [7.01, 0.63, 6.34], [7.29, 0.17, 1.9], [0.88, 10.1, 3.18], [1.54, 7.64, 3.56], [9.56, 3.93, 4.54], [6.86, 6.11, 1.71], [9.43, 7.76, 7.03], [9.17, 1.34, 4.92], [4.89, 6.29, 0.14], [10.55, 6.28, 5.12], [7.56, 8.25, 3.05], [3.18, 8.64, 7.2], [1.86, 0.38, 6.98], [0.8, 9.04, 8.17]], "Si": [[4.4, 2.14, 7.1], [7.95, 6.67, 2.84], [2.02, 3.51, 0.18], [0.98, 10.17, 1.56], [9.5, 2.48, 8.76], [1.56, 9.12, 4.23], [5.87, 10.21, 6.93], [1.48, 1.94, 7.22], [5.62, 3.37, 4.63], [10.31, 2.49, 4.69], [8.18, 4.61, 5.13], [10.34, 2.21, 1.83], [8.55, 1.02, 6.4], [3.31, 0.7, 10.56], [2.3, 9.76, 7.95], [0.24, 5.2, 9.21], [6.66, 9.33, 2.22], [4.59, 8.99, 4.35], [1.32, 6.21, 4.26], [9.92, 6.24, 6.59], [6.39, 6.93, 0.37], [10.37, 9.1, 6.9], [4.1, 6.07, 4.93]]}}, "density": {"method": "The volume that VASP's r²SCAN+rVV10 gave after the learned potential's quench.", "known_error": "It was 4% from the measured density (root mean square) in 45 oxide glasses and dense films.", "g_per_cm3": 2.37}, "thermal_conductivity": {"method": "Calculated by the harmonic theory of Allen and Feldman, in r²SCAN+rVV10 without spin, by our plane-wave PAW DFT code. That relaxed the cell's atoms again at its volume, to 0.003 eV/Å, and found its force constants by perturbation theory, at 500 eV and Γ. They were interpolated to 4×4×4 wavevectors, with the long-ranged forces of the Born charges. A mode's diffusivity sums its couplings to the others by the heat flux, and we gave that sum's delta function a Gaussian's standard deviation of 1.5 meV, which is four spacings of the lower half of the modes. The modes have Bose–Einstein statistics, and the structure is frozen at every temperature. Anharmonicity, the long free paths of sound waves, any electrons' heat and a film's interfaces are left out.", "known_error": "It usually reads low, and it failed its check on films. For about 55 bulk oxide glasses at room temperature, it gave a median 0.8 of the measured value, and 0.65 to 1.1 for eight in ten. About a quarter of those were measured as diffusivities, which we multiplied by our own heat capacities. For 19 oxide and nitride films the median was 0.8 too, but that range was 0.5 to 1.6, and it predicted the changes between one laboratory's films no better than assuming none. In–Zn and In–Ga–Zn oxides read 0.45 to 0.75, and no oxide of Hf or Zr could be checked. Other temperatures are nearly unchecked, and the cold values can be much lower still, as Si₃N₄'s was at 100 K.", "at_300_k_w_per_m_k": 1.0, "along_x_y_and_z_at_300_k_w_per_m_k": [0.876, 1.12, 1.02], "by_temperature_w_per_m_k": {"100 K": 0.462, "150 K": 0.667, "200 K": 0.816, "250 K": 0.924, "300 K": 1.0, "400 K": 1.11, "500 K": 1.18, "600 K": 1.23}}, "dielectric_response": {"method": "Perturbation theory in r²SCAN+rVV10 by our DFT code, on a shifted 2×2×2 mesh, with the ions' part from the harmonic modes at Γ. One soft mode can dominate that part in a cell.", "known_error": "These weren't themselves checked against measurements. In 356 oxide cells both constants were a median 2% above those of a method in VASP, whose static constant erred by about 25% against measured oxides. That one was 1.6 to 1.8 times too high for five of nine films with much La or Zr, and only 0.4 to 0.6 of the four highest measured constants, those of Nb₂O₅, SrTa₂O₆, LaLuO₃ and a bismuth borate.", "electronic_dielectric_constant": 2.35, "static_dielectric_constant": 5.7, "mean_born_charges_e": {"B": 2.18, "Li": 1.06, "O": -1.64, "Si": 3.2}}, "run_times": ["r²SCAN+rVV10 relaxation, perturbation theory with a field and Allen–Feldman sums in our DFT code (97 atoms): 319 s on 16 vCPUs (AMD EPYC)."]}